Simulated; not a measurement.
{"formula": "ZnGaAl", "space_group": "C2/m", "property": "plasma frequency and Fermi velocity", "method": {"name": "r²SCAN", "program": "The DFT code and BoltzTraP2 26.3.1", "known_error": "In our tests on 28 metals, its plasma frequencies missed the measured ones by 13% in the median and were mostly too high, most of all in the magnets Fe and FeSn, at 1.7 and 2.6 times the measured."}, "notes": ["BoltzTraP2 interpolated the bands from 1581 irreducible k-points. The sums over the Fermi surface are at 300 K, without spin–orbit coupling. The plasma frequency is Drude's, unscreened. All electrons are taken to have one mean free path λ, which isn't calculated. Correlations that make electrons heavier are left out."], "structure": {"cell": {"a": 5.855, "b": 5.619, "c": 6.118, "beta": 103.92}, "sites": [["Zn", "4i", 0.1646, 0, 0.6874], ["Ga", "4i", 0.3207, 0, 0.3203], ["Al", "4g", 0, 0.2537, 0]], "relaxed_in": "r²SCAN", "starting_structure": "a calculated one from the Alexandria database"}, "values": {"plasma_frequency_eV": 9.44, "rms_fermi_velocity_1e5_m_per_s": 13.2, "resistivity_times_mean_free_path_1e-16_ohm_m2": 7.78, "lowest_plasma_frequency_eV": 8.56, "highest_plasma_frequency_eV": 10.81, "resistivity_times_mean_free_path_along_best_axis_1e-16_ohm_m2": 6.18, "resistivity_times_mean_free_path_along_worst_axis_1e-16_ohm_m2": 9.36}, "ground_state": {"method": "r²SCAN", "program": "dft", "energy_above_hull_meV_per_atom": 60, "magnetic_order": "none"}, "notes_on_the_results": {"notes": ["The plasma frequency is 10.81 eV at 2° from a, 8.77 along b and 8.56 at 2° from the normal to the ab plane, with a root mean square of 9.44. On their own k-mesh, these sums have 0.32 states per eV and atom at the Fermi level.", "The resistivity times λ is 6.18 × 10⁻¹⁶ Ω m² along a, 8.55 along b and 9.36 normal to the ab plane, with a harmonic mean of 7.78."]}, "run_times": {"this_property": ["r²SCAN single point with band energies, 5 runs (6 atoms, 605 k-points): from 6 s (bands at 231 k-points) to 17 s (bands at 1,581 k-points) on 16 vCPUs (Intel Xeon), summing to 49 s.", "BoltzTraP2, band interpolation and Boltzmann transport, 3 runs (6 atoms, 7 bands): from 13 s (231 irreducible k-points) to 20 s (1,581 irreducible k-points) on 4 vCPUs (Intel Xeon), summing to 47 s.", "Together these used 16 vCPU-minutes."]}}